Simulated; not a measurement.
{"material": "amorphous Mg₀.₆B₀.₄O₁.₂ on GaN", "family": "amorphous insulators on GaN and silicon carbide", "design": {"channel": "GaN", "host": "Mg", "guest": "B", "share": 0.4, "nitrogen": 0}, "what": "one cell of amorphous Mg₀.₆B₀.₄O₁.₂", "formula": "Mg36B24O72", "method": "Quenched from the melt with the learned potential PET-MAD, which also gave the vibrations, and relaxed with its cell in r²SCAN (our DFT code). The gap with vibrations is from one snapshot, so its difference from the gap at rest is noisy. A gap is at Γ. It passes over one filled level for every 20 anions, and up to as many empty ones that are spread over fewer than ten atoms. The optical permittivity is from r²SCAN in VASP.", "check_against_measurements": {"summary": "Barriers for holes were compared with 18 photoemission values from three groups, mostly of simple oxides on GaN. A change of insulator within one group's values was 0.63 eV off, against 1.03 eV for predicting no change, but among the metal oxides alone it was hardly better than predicting no change. Barriers for electrons failed the same check (1.6 eV off, no better than no change), and oxynitrides, the interface's own dipole and the other properties are unchecked.", "properties": {"barrier for holes": {"bar": "missed, with an error in a change of 0.63 eV, where 0.5 was allowed and predicting no change gives 1.03", "least_change_taken_as_resolved": "0.65 eV"}}, "failed": {"barrier for electrons": "an error in a change of 1.63 eV, against a bar of 0.50 and 1.60 for predicting no change"}}, "known_limit": "Against 12 measured cases on GaN and SiC, ten of this method's conduction edges were within about 0.8 eV, as often high as low. MgO's was about 3 eV too low, and that of an oxide of Al and Ti 1.5 eV too high. So a change in the barrier for electrons between insulators was no better than predicting none.", "caveats": ["By our own rule, a cell is partly crystallised if its cations' strongest Bragg peak is over half a perfect crystal's. Glassy ones have 0.15 to 0.4 of it, and some lie between.", "The hybrid's gaps of these glasses can miss those of real films by about 2 eV either way. Silica's is 9.9 eV against a measured 8.9 (Afanas'ev and Stesmans, 2000), and MgO's barriers on GaN are 2.3 eV for holes and 0.1 for electrons, against a measured 1.2 and 2.8 (Supardan and colleagues, 2019)."], "quench_ps": 13.8, "partly_crystallised": false, "density_g_cm3": 2.455, "optical_permittivity_zz": 2.455, "gap_ev": {"r2scan": 4.289, "hse06": 5.366, "dielectric_dependent_pbe0": 7.621, "dielectric_dependent_pbe0_with_vibrations": 7.325}, "cations": {"B": {"anions_around": 3.083, "median_bond_angstrom": 1.378}, "Mg": {"anions_around": 4.806, "median_bond_angstrom": 2.04}}, "largest_force_left_ev_angstrom": 0.194, "structure_from_learned_potential": {"lattice_angstrom": [[11.685, 0.0, 0.0], [0.0, 11.685, 0.0], [0.0, 0.0, 11.685]], "sites_fractional": [["O", 0.749, 0.7621, 0.4477], ["B", 0.4699, 0.5915, 0.3598], ["B", 0.357, 0.214, 0.3971], ["Mg", 0.79, 0.3621, 0.8895], ["O", 0.149, 0.7715, 0.9248], ["O", 0.0576, 0.937, 0.5741], ["O", 0.9828, 0.1769, 0.5393], ["O", 0.1414, 0.7072, 0.5447], ["B", 0.4358, 0.1966, 0.9694], ["O", 0.7821, 0.2097, 0.5426], ["Mg", 0.0431, 0.7173, 0.0507], ["O", 0.6881, 0.5392, 0.2472], ["O", 0.7182, 0.9949, 0.9179], ["Mg", 0.5406, 0.2347, 0.7275], ["O", 0.32, 0.3207, 0.4274], ["O", 0.3942, 0.1821, 0.645], ["Mg", 0.237, 0.8531, 0.5988], ["Mg", 0.126, 0.1562, 0.4484], ["B", 0.1232, 0.6172, 0.274], ["O", 0.0436, 0.4066, 0.7171], ["O", 0.5377, 0.8925, 0.0913], ["O", 0.1909, 0.1947, 0.6088], ["Mg", 0.7867, 0.6776, 0.9936], ["O", 0.7005, 0.4123, 0.0332], ["O", 0.6814, 0.6359, 0.5926], ["B", 0.2907, 0.133, 0.6274], ["O", 0.0491, 0.2027, 0.8384], ["O", 0.3306, 0.6741, 0.9027], ["B", 0.1755, 0.6009, 0.5995], ["Mg", 0.8882, 0.9193, 0.6049], ["B", 0.0623, 0.9303, 0.458], ["Mg", 0.1868, 0.3666, 0.6356], ["O", 0.1784, 0.6072, 0.7141], ["Mg", 0.0364, 0.1005, 0.6926], ["Mg", 0.5513, 0.5069, 0.1652], ["O", 0.9441, 0.5889, 0.7141], ["B", 0.6001, 0.8024, 0.048], ["Mg", 0.4391, 0.8476, 0.4197], ["O", 0.2848, 0.1241, 0.3756], ["B", 0.964, 0.9775, 0.1096], ["O", 0.061, 0.6222, 0.3784], ["O", 0.8863, 0.0142, 0.7383], ["Mg", 0.8047, 0.0776, 0.2724], ["B", 0.7709, 0.0173, 0.0213], ["Mg", 0.3264, 0.5627, 0.7712], ["O", 0.9333, 0.4001, 0.9708], ["O", 0.6383, 0.0961, 0.3331], ["Mg", 0.4806, 0.3557, 0.4963], ["O", 0.8371, 0.4259, 0.725], ["B", 0.3143, 0.0147, 0.3049], ["O", 0.3238, 0.9512, 0.967], ["O", 0.9241, 0.3613, 0.2338], ["O", 0.2667, 0.8141, 0.7663], ["Mg", 0.3034, 0.9768, 0.806], ["O", 0.5767, 0.3586, 0.6214], ["B", 0.9646, 0.5095, 0.0002], ["Mg", 0.7741, 0.598, 0.7313], ["B", 0.9531, 0.2742, 0.3048], ["Mg", 0.5012, 0.6496, 0.8991], ["Mg", 0.541, 0.9551, 0.9158], ["O", 0.3573, 0.2183, 0.0575], ["Mg", 0.2918, 0.4804, 0.3837], ["O", 0.083, 0.0095, 0.3804], ["O", 0.1795, 0.2895, 0.1216], ["O", 0.7234, 0.8797, 0.2927], ["O", 0.5034, 0.1091, 0.9815], ["O", 0.068, 0.2501, 0.3156], ["O", 0.2472, 0.0205, 0.2003], ["O", 0.6753, 0.7366, 0.109], ["B", 0.5203, 0.0821, 0.367], ["Mg", 0.4735, 0.023, 0.626], ["O", 0.1333, 0.0218, 0.8272], ["O", 0.4675, 0.9419, 0.7698], ["Mg", 0.8042, 0.4588, 0.1651], ["O", 0.516, 0.9993, 0.4622], ["B", 0.2522, 0.7545, 0.8695], ["O", 0.425, 0.5395, 0.2655], ["O", 0.81, 0.7797, 0.646], ["O", 0.7017, 0.2528, 0.8068], ["O", 0.1081, 0.1, 0.0107], ["O", 0.591, 0.7836, 0.9315], ["O", 0.8004, 0.9633, 0.4643], ["O", 0.536, 0.5248, 0.0002], ["O", 0.1773, 0.5145, 0.2606], ["O", 0.8728, 0.2105, 0.3651], ["Mg", 0.1163, 0.1326, 0.1777], ["O", 0.4265, 0.2675, 0.8708], ["Mg", 0.6112, 0.98, 0.2093], ["O", 0.9561, 0.0568, 0.1927], ["Mg", 0.8699, 0.9027, 0.8629], ["B", 0.2582, 0.2798, 0.0422], ["Mg", 0.4308, 0.7906, 0.7261], ["O", 0.4502, 0.5289, 0.4609], ["O", 0.1282, 0.7075, 0.2033], ["O", 0.2954, 0.9075, 0.3599], ["B", 0.7586, 0.8732, 0.4024], ["O", 0.62, 0.0916, 0.6618], ["O", 0.728, 0.0586, 0.1183], ["O", 0.0625, 0.553, 0.9543], ["O", 0.0453, 0.8917, 0.1091], ["O", 0.0465, 0.8199, 0.4059], ["Mg", 0.7406, 0.0951, 0.7745], ["B", 0.8827, 0.1984, 0.4897], ["B", 0.3286, 0.3327, 0.8502], ["O", 0.8864, 0.9776, 0.0174], ["Mg", 0.1621, 0.9365, 0.9855], ["O", 0.2881, 0.0141, 0.631], ["B", 0.9469, 0.4724, 0.7145], ["B", 0.6466, 0.4963, 0.9729], ["B", 0.0791, 0.7145, 0.4448], ["O", 0.4458, 0.0323, 0.2708], ["O", 0.2433, 0.3336, 0.935], ["O", 0.4738, 0.1988, 0.3979], ["Mg", 0.0443, 0.6656, 0.8221], ["B", 0.0954, 0.1128, 0.8957], ["Mg", 0.0916, 0.3872, 0.2142], ["O", 0.3099, 0.3952, 0.7571], ["Mg", 0.731, 0.3223, 0.652], ["O", 0.4747, 0.6291, 0.7357], ["Mg", 0.6756, 0.0815, 0.5068], ["Mg", 0.5131, 0.6362, 0.5737], ["Mg", 0.3891, 0.019, 0.0976], ["O", 0.3994, 0.7827, 0.5648], ["B", 0.7473, 0.7274, 0.5646], ["Mg", 0.1459, 0.8806, 0.2591], ["O", 0.9127, 0.7502, 0.9124], ["O", 0.708, 0.5584, 0.8901], ["Mg", 0.6767, 0.7022, 0.282], ["Mg", 0.0713, 0.362, 0.8794], ["O", 0.2092, 0.5085, 0.5378], ["O", 0.5199, 0.6987, 0.3645], ["O", 0.9025, 0.5747, 0.0785]]}, "structure_after_r2scan": {"lattice_angstrom": [[11.242, 0.23, -0.244], [0.23, 11.545, -0.306], [-0.244, -0.306, 11.934]], "sites_fractional": [["O", 0.7598, 0.7286, 0.4781], ["B", 0.4653, 0.5725, 0.3657], ["B", 0.3572, 0.2161, 0.4011], ["Mg", 0.8186, 0.2821, 0.8976], ["O", 0.1542, 0.8135, 0.9293], ["O", 0.0714, 0.9325, 0.5619], ["O", 0.9728, 0.194, 0.5365], ["O", 0.1688, 0.7136, 0.5416], ["B", 0.4592, 0.2333, 0.9924], ["O", 0.7628, 0.2107, 0.5162], ["Mg", 0.0408, 0.7356, 0.0209], ["O", 0.6644, 0.5152, 0.2165], ["O", 0.7069, 0.967, 0.9226], ["Mg", 0.5286, 0.2403, 0.7438], ["O", 0.3176, 0.3228, 0.4398], ["O", 0.3944, 0.2002, 0.6409], ["Mg", 0.2467, 0.8616, 0.6154], ["Mg", 0.1174, 0.1589, 0.445], ["B", 0.1684, 0.6287, 0.2409], ["O", 0.0437, 0.3762, 0.7215], ["O", 0.5253, 0.896, 0.0939], ["O", 0.1847, 0.199, 0.6026], ["Mg", 0.7716, 0.6804, 0.9707], ["O", 0.7306, 0.3944, 0.002], ["O", 0.6813, 0.6501, 0.6344], ["B", 0.2915, 0.1433, 0.6275], ["O", 0.9938, 0.2206, 0.8779], ["O", 0.3153, 0.6736, 0.9051], ["B", 0.1617, 0.6059, 0.5944], ["Mg", 0.907, 0.9109, 0.6088], ["B", 0.0677, 0.926, 0.4481], ["Mg", 0.1867, 0.3678, 0.6325], ["O", 0.1385, 0.6178, 0.7044], ["Mg", 0.0183, 0.1495, 0.7013], ["Mg", 0.5169, 0.4602, 0.1537], ["O", 0.8904, 0.5278, 0.6932], ["B", 0.5723, 0.7989, 0.0373], ["Mg", 0.4435, 0.841, 0.4212], ["O", 0.2816, 0.1276, 0.3683], ["B", 0.9665, 0.0058, 0.1009], ["O", 0.215, 0.6563, 0.3562], ["O", 0.8761, 0.0179, 0.7353], ["Mg", 0.7948, 0.119, 0.249], ["B", 0.7675, 0.0026, 0.0186], ["Mg", 0.2989, 0.5773, 0.7678], ["O", 0.9864, 0.4099, 0.0291], ["O", 0.6474, 0.0829, 0.3266], ["Mg", 0.4869, 0.3558, 0.5193], ["O", 0.8375, 0.3504, 0.7475], ["B", 0.3198, 0.0155, 0.2976], ["O", 0.3428, 0.9903, 0.964], ["O", 0.9129, 0.3772, 0.2395], ["O", 0.2831, 0.8295, 0.7779], ["Mg", 0.3032, 0.0048, 0.8085], ["O", 0.5931, 0.3702, 0.6543], ["B", 0.9709, 0.5256, 0.0066], ["Mg", 0.7071, 0.5013, 0.7148], ["B", 0.9531, 0.2941, 0.3071], ["Mg", 0.4986, 0.6205, 0.8937], ["Mg", 0.5232, 0.9707, 0.9336], ["O", 0.405, 0.3025, 0.0807], ["Mg", 0.2717, 0.4763, 0.3788], ["O", 0.0692, 0.0085, 0.3751], ["O", 0.2064, 0.2892, 0.138], ["O", 0.7101, 0.8263, 0.3147], ["O", 0.5157, 0.1361, 0.0149], ["O", 0.0718, 0.2653, 0.3158], ["O", 0.2497, 0.0189, 0.1887], ["O", 0.6541, 0.7274, 0.09], ["B", 0.525, 0.0781, 0.3629], ["Mg", 0.4791, 0.0133, 0.6157], ["O", 0.142, 0.0878, 0.8158], ["O", 0.498, 0.9706, 0.7742], ["Mg", 0.8052, 0.4655, 0.1432], ["O", 0.5226, 0.9943, 0.4516], ["B", 0.2516, 0.7712, 0.8737], ["O", 0.4143, 0.5093, 0.2772], ["O", 0.8633, 0.7595, 0.6581], ["O", 0.6829, 0.209, 0.8278], ["O", 0.1072, 0.1064, 0.0132], ["O", 0.5451, 0.7828, 0.9233], ["O", 0.8011, 0.9296, 0.476], ["O", 0.5324, 0.487, 0.992], ["O", 0.1605, 0.5134, 0.2326], ["O", 0.8696, 0.2314, 0.3597], ["Mg", 0.1241, 0.1485, 0.1821], ["O", 0.4265, 0.2734, 0.8832], ["Mg", 0.631, 0.9427, 0.2213], ["O", 0.9536, 0.093, 0.1799], ["Mg", 0.8843, 0.9127, 0.8581], ["B", 0.2811, 0.3132, 0.0627], ["Mg", 0.4612, 0.8033, 0.7533], ["O", 0.4588, 0.5247, 0.4709], ["O", 0.1403, 0.7139, 0.1725], ["O", 0.3018, 0.9096, 0.3471], ["B", 0.7592, 0.8307, 0.4219], ["O", 0.6236, 0.1034, 0.6394], ["O", 0.728, 0.0247, 0.1219], ["O", 0.0363, 0.5623, 0.9214], ["O", 0.0411, 0.9101, 0.1109], ["O", 0.076, 0.8109, 0.3905], ["Mg", 0.6934, 0.0478, 0.7765], ["B", 0.871, 0.2125, 0.4772], ["B", 0.3248, 0.3452, 0.8667], ["O", 0.8904, 0.0055, 0.003], ["Mg", 0.1907, 0.9549, 0.0214], ["O", 0.2978, 0.0244, 0.6385], ["B", 0.9271, 0.419, 0.7155], ["B", 0.6487, 0.4721, 0.959], ["B", 0.1517, 0.7252, 0.428], ["O", 0.4472, 0.0357, 0.2692], ["O", 0.2433, 0.347, 0.9534], ["O", 0.4796, 0.1977, 0.4033], ["Mg", 0.9707, 0.6559, 0.7738], ["B", 0.0815, 0.1375, 0.9064], ["Mg", 0.0696, 0.3905, 0.1761], ["O", 0.2971, 0.4041, 0.7758], ["Mg", 0.7244, 0.2481, 0.6676], ["O", 0.4561, 0.6269, 0.7315], ["Mg", 0.6854, 0.0616, 0.4941], ["Mg", 0.5105, 0.649, 0.5804], ["Mg", 0.4087, 0.0378, 0.1085], ["O", 0.4265, 0.8127, 0.5808], ["B", 0.7711, 0.7108, 0.5951], ["Mg", 0.1448, 0.8822, 0.252], ["O", 0.9007, 0.7577, 0.903], ["O", 0.6807, 0.5521, 0.881], ["Mg", 0.6488, 0.6753, 0.2572], ["Mg", 0.0738, 0.3807, 0.8878], ["O", 0.191, 0.505, 0.5376], ["O", 0.5078, 0.6829, 0.3608], ["O", 0.8949, 0.5961, 0.0696]]}, "run_times": ["r²SCAN and HSE06 on the channel's crystal in our DFT code (4 atoms): 11 s on 16 vCPUs (Intel Xeon).", "melt, quench and vibrations of the glass with PET-MAD, 6 runs (132 atoms): 3,853 to 4,611 s each on 4 vCPUs (AMD EPYC).", "r²SCAN relaxation of the glass in our DFT code, 6 runs (132 atoms): 146 to 517 s each on 16 vCPUs (AMD EPYC, Intel Xeon).", "levels of the glass in our DFT code, once with HSE06 and twice with dielectric-dependent PBE0, 6 runs (132 atoms): 343 to 592 s each on 16 vCPUs (Intel Xeon).", "melt and quench of the insulator on the channel with PET-MAD, 10 runs (320 atoms): 1,095 to 2,687 s each on 16 vCPUs (AMD EPYC, Intel Xeon).", "r²SCAN relaxation of the stack in our DFT code, 10 runs (410 atoms): 378 to 1,210 s each on 16 vCPUs (AMD EPYC, Intel Xeon)."]}